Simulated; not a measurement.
{"formula": "CsBe2VF8", "space_group": "R-3", "property": "magnetic ground state among collinear orders", "method": {"name": "r²SCAN+U (U = 1 eV on V)", "program": "dft", "known_error": "On oxides and halides with a U in our tests, it told rightly whether a magnet has a net moment or is an antiferromagnet in 158 of 184, missed measured ordered moments by 0.3 μB on average, and gave an order to 10 of 11 that really have none. Its competing phases and elements may have used any of our builds. Put on one zero, their energies agreed within 0.13 meV per atom in nine of ten, but about one magnetic run in fifty ended in another state."}, "notes": ["The moments are spins alone, and a site's is that within a sphere whose radius is about 0.4 of its atom's shortest bond.", "In our tests on five chlorides and bromides, the gap in r²SCAN with a U was up to 1.5 eV too narrow. We have tested no fluoride, whose gap may be several eV too narrow."], "caution": "Some of these results are doubtful; see the notes after them.", "values": {"magnetic_order": "ferromagnetic", "kind_of_order_is_decided_in_this_method": false, "net_moment_μB_per_formula_unit": 2.0, "magnetisation_T": 0.13, "site_moments_μB": {"V": 1.55}, "list_of_orders": [{"order": "spins opposed in none of the V–V pairs at 4.91 Å and all at 9.02 Å", "energy_meV_per_magnetic_atom": 0.0}, {"order": "parallel spins", "energy_meV_per_magnetic_atom": 0}, {"order": "spins opposed in 2/3 of the V–V pairs at 4.91 Å and 2/3 at 9.02 Å", "energy_meV_per_magnetic_atom": 0.1}, {"order": "spins opposed in 2/3 of the V–V pairs at 4.91 Å and 1/3 at 9.02 Å", "energy_meV_per_magnetic_atom": 0.1}]}, "structure": {"cell": {"a": 4.906, "c": 25.697}, "sites": [["Cs", "3a", 0, 0, 0], ["Be", "6c", 0, 0, 0.2328], ["V", "3b", 0, 0, 0.5], ["F", "6c", 0, 0, 0.2907], ["F", "18f", 0.0139, 0.3921, 0.8775]], "relaxed_in": "r²SCAN+U (U = 1 eV on V)", "starting_structure": "a calculated one from the Alexandria database"}, "ground_state": {"method": "r²SCAN+U", "program": "dft", "energy_above_hull_meV_per_atom": 5}, "notes_on_the_results": {"notes": ["By their coarse meshes of k-points, the list's energies can be several meV off.", "The lowest orders that were compared lie within 1 meV per magnetic atom of each other, so in this method the crystal would order only below about 10 K, if at all, unless other pairs of spins couple more strongly.", "The magnetic order is undecided, since the lowest states are too close to rank with confidence. One of them has opposed spins and no net moment, and the values are for another.", "This is the lowest state found from five collinear starts. The list's distances and energies, per V, are from rougher runs with fewer k-points, on the structure relaxed from parallel spins. With the full k-points, and relaxed only where that promised a gain, the best other state lies within 0.1 meV per V of it. The list leaves out the state without moments, which lies at +2295.", "The electrons with a U may settle in several states, and this is the lowest that a search found in this cell."]}}